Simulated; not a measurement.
{"formula": "Sr3SnCl8", "space_group": "I4/mmm", "property": "relaxed structure and formation energy", "method": {"name": "r²SCAN+rVV10", "program": "dft"}, "notes": ["A learned potential took the relaxation's first steps, and DFT finished it. No distortion of lower symmetry was looked for, except any that an order of spins or orbitals brings, so the crystal may be unstable against one.", "The values with spin–orbit coupling rest on a further run, with no atom moved. All the others leave it out.", "The hull is built from a list of measured and predicted phases of these elements, in the same method. Most of those were relaxed by a learned potential and then loosely by DFT, which in a few left the potential's cell as it was.", "A label such as Sr1 counts that element's sites, in the structure's order.", "The formation energy is relative to fcc Sr (ferromagnetic in r²SCAN+rVV10, unlike the real metal; the moments lower that metal by about 8 meV per Sr atom), grey Sn and Cl₂ molecules.", "Our list of phases has no other structure of this formula, so none was compared.", "The gap of a halide in r²SCAN+rVV10 is typically 25 to 35% too narrow, by our tests.", "With spin–orbit coupling a gap in r²SCAN+rVV10 is usually too narrow, so it needn't be nearer the real one than the gap without."], "structure": {"cell": {"a": 6.927, "c": 13.853}, "sites": [["Sr", "2a", 0, 0, 0], ["Sr", "4d", 0, 0.5, 0.25], ["Sn", "2b", 0, 0, 0.5], ["Cl", "16m", 0.2487, 0.2487, 0.3756]], "relaxed_in": "r²SCAN+rVV10", "before_relaxation": {"source": "a calculated one, made by putting other elements into a structure from the Materials Project or the Crystallography Open Database and relaxing it with the learned potential PET-OMat", "space_group": "I4/mmm", "cell": {"a": 7.022, "c": 14.038}, "sites": [["Sr", "2a", 0, 0, 0], ["Sr", "4d", 0, 0.5, 0.25], ["Sn", "2b", 0, 0, 0.5], ["Cl", "16m", 0.2487, 0.2487, 0.3757]]}}, "values": {"formation_energy_eV_per_atom": -2.48, "energy_above_hull_meV_per_atom": 25, "cohesive_energy_eV_per_atom": 4.13, "band_gap_eV": 4.01, "gap_is_direct": false, "least_direct_gap_eV": 4.39, "density_g_per_cm3": 3.32, "volume_Å3_per_atom": 27.7, "magnetic_order": "none", "formation_energy_with_spin_orbit_eV_per_atom": -2.477, "band_gap_with_spin_orbit_eV": 3.9, "least_direct_gap_with_spin_orbit_eV": 4.29, "dimensions_of_bonding": 3, "is_polar": false, "nearest_neighbours_Å": {"Sn–Cl": 2.98, "Sr–Cl": 3.0}, "neighbours": {"Sr1": "8 Cl at 3.01 Å [SrCl₈ cube]", "Sr2": "8 Cl at 3.00 Å [SrCl₈ cube]", "Sn": "8 Cl at 2.98 Å [SnCl₈ cube]", "Cl": "1 Sn at 2.98 Å and 3 Sr (2 at 3.00 and 1 at 3.01 Å)"}, "lowest_mixture_of_other_formulas": [{"formula": "SrCl2", "space_group": "Pnma", "share_of_atoms": 0.625, "formation_energy_eV_per_atom": -2.932, "structure_is_by_analogy": true}, {"formula": "SrSn2Cl6", "space_group": "Cc", "share_of_atoms": 0.375, "formation_energy_eV_per_atom": -1.795, "structure_is_from": "our own calculations"}], "energy_above_that_mixture_meV_per_atom": 25}, "notes_on_the_results": {"notes": ["Through its 8 Cl, each Sr shares edges with 8 Sr and 4 Sn. Through its 8 Cl, Sn shares edges with 12 Sr.", "The SrCl₂ in the mixture lies 9 meV per atom below a measured form, which is in space group Fm-3m (COD 1541509).", "No moments survive from a start with parallel spins.", "The band gap is indirect, from the zone-boundary point k = (0.5, 0.5, 0.5) to a point near k = (0, 0, 0.57). The least direct gap lies at the zone-boundary point k = (0.5, 0, 0.5). Here k is in the reciprocal axes of the conventional cell."], "on_the_method": {"known_error": "On compounds with a large volume per atom in our tests, it missed measured formation enthalpies by 0.06 eV per atom and volumes by 1.7% on average. Its competing phases and elements may have used any of our builds. Put on one zero, their energies agreed within 0.13 meV per atom in nine of ten, but about one magnetic run in fifty ended in another state."}}, "run_times": {"relaxation_and_ground_state": ["r²SCAN+rVV10 single point, 2 runs (12 atoms): 6 s (16 k-points) and 9 s (32 k-points, spin-polarised) on 4 vCPUs.", "r²SCAN+rVV10 relaxation, 2 runs (12 atoms): 10 s (147 k-points, 2 steps) and 13 s (32 k-points, 5 steps) on 4 vCPUs (AMD EPYC).", "r²SCAN+rVV10 single point with band energies, 2 runs (12 atoms, 32 k-points): 23 s (bands at 57 k-points) and 31 s (bands at 42 k-points) on 4 vCPUs (Intel Xeon).", "r²SCAN+rVV10+SOC single point with band energies (12 atoms, 16 k-points, bands at 10 k-points): 12 s on 4 vCPUs (AMD EPYC 9R45).", "r²SCAN+rVV10+SOC single point with band energies (12 atoms, 16 k-points, with a search for the band edges over many further k-points): 3 s on one H100 GPU.", "Together these used 6.9 vCPU-minutes and 3 s of an H100."]}}